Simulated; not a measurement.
{"material": "amorphous Hf₅₄Al₃₅Mg₁₁ oxide", "family": "amorphous high-κ oxides", "design": {"base": "Hf", "second": "Al", "second_percent": 35, "third": "Mg", "third_percent": 11, "fourth": null, "fourth_percent": 0, "nitrogen": 0}, "nominal_atomic_percent": {"Al": 12.89, "Hf": 19.89, "Mg": 4.05, "O": 63.17}, "method": "One cell of this glass, which learned potentials quenched from the melt and DFT then relaxed. One cell's values scatter about the glass's. Springs kept the hot anions from pairing. So fast a quench leaves more disorder than a real glass has, and the composition may really crystallise or unmix. VASP then calculated the cells in r²SCAN+rVV10 at one k-point, without spin. A cell counts as relaxed if no force is over 0.15 eV/Å. A learned potential proposes how the ions follow a strain or a field, and directions in which it slides are pinned. That can leave one cell's modulus a fifth too high. The moduli are Voigt's averages, an upper bound. Neighbours are counted within 1.32 times the cation's usual distance to its three nearest anions, and their means are over the cations. The mean bond length averages each kind of bond's median. The formation energy is from the elements' crystals and molecules, whose runs had their own cutoff and k-meshes, with no correction. The electrons' responses are plain r²SCAN's. The spectrum is of independent electrons on a finer mesh, with the empty bands raised by HSE06's shift. Tauc's line is fitted where α is 30,000 to 200,000 per cm, and no gap is given where it ends well below the cells' lowest transitions. The index is at 633 nm, from ε∞ in a finite field, with that spectrum's dispersion.", "check_against_measurements": {"summary": "Against measurements on dense films and bulk glasses of oxides and oxynitrides, this method's mean error, and its root-mean-square error in a change, were: density 1% low and 5% (45 cases); Young's modulus 18% low and 21% (29 cases); index 1% high and 3% (34 cases); dielectric constant κ 3% low and 37% (76 cases); Tauc gap 13% low and 23% (31 cases, and 1 with no value). Over amorphous materials of all sorts, they were 1% high and 2% for 50 bond lengths, and 1% high and 13% for 53 coordination numbers. No formation energy or thermal conductivity was compared.", "properties": {"density": {"bar": "met", "least_change_taken_as_resolved": "12%"}, "Young's modulus": {"bar": "missed, with an error in a change of 21% (23% among films), against a bar of 11% and 64% for predicting no change", "least_change_taken_as_resolved": "26%"}, "refractive index": {"bar": "missed, with an error in a change of 4.1% among films, against a bar of 3.5% and 19% for predicting no change", "least_change_taken_as_resolved": "7%"}, "dielectric constant κ": {"bar": "missed, with an error in a change of 37% (45% among films), against a bar of 15% and 90% for predicting no change", "least_change_taken_as_resolved": "57%"}, "Tauc gap": {"bar": "missed, with an error in a change of 23%, against a bar of 9% and 39% for predicting no change", "least_change_taken_as_resolved": "26%"}, "mean bond length": {"bar": "missed, with an error in a change of 2.7% among films, against a bar of 2% and 22% for predicting no change", "least_change_taken_as_resolved": "4%"}, "mean coordination number": {"bar": "missed, with an error in a change of 13% (15% among films), against a bar of 10% and 69% for predicting no change", "least_change_taken_as_resolved": "17%"}}}, "atoms_in_the_cell": {"Al": 12, "Hf": 20, "Mg": 4, "O": 62}, "density_g_per_cm3": 7.039, "youngs_modulus_gpa": 125.873, "mean_coordination": 5.361, "mean_bond_length_angstrom": 2.009, "formation_energy_ev_per_atom": -3.489, "bulk_modulus_gpa": 94.556, "shear_modulus_gpa": 49.241, "failures": [], "structure_from_the_learned_potential": {"cubic_cell_side_angstrom": 10.614, "positions_angstrom": {"Al": [[9.703, 1.34, 5.09], [3.662, 3.782, 0.668], [8.444, 0.483, 7.919], [2.46, 4.187, 8.675], [4.406, 9.132, 0.233], [1.668, 9.382, 7.456], [3.466, 6.571, 1.913], [9.473, 8.54, 7.107], [1.763, 1.607, 6.679], [1.675, 8.407, 10.419], [9.031, 3.256, 9.089], [9.646, 6.093, 3.166]], "Hf": [[6.367, 10.459, 2.116], [9.463, 8.114, 1.034], [0.852, 0.433, 2.21], [0.617, 3.764, 4.215], [5.875, 4.609, 8.626], [8.51, 5.268, 6.278], [7.04, 7.586, 8.908], [5.144, 10.064, 7.769], [0.738, 5.072, 0.393], [6.807, 8.157, 5.191], [3.123, 6.776, 5.123], [3.823, 3.928, 6.171], [8.333, 2.463, 2.362], [5.989, 1.725, 9.977], [3.385, 2.132, 3.376], [3.722, 10.036, 4.83], [2.635, 1.038, 9.779], [6.541, 2.009, 5.589], [0.241, 8.913, 4.6], [5.944, 4.682, 3.701]], "Mg": [[0.958, 6.494, 7.566], [7.856, 5.249, 0.476], [6.578, 7.392, 2.395], [9.1, 0.42, 0.113]], "O": [[7.342, 1.398, 0.865], [2.325, 3.174, 10.19], [5.058, 0.313, 0.51], [1.281, 8.165, 8.655], [7.332, 3.899, 5.156], [5.101, 6.08, 2.46], [7.3, 4.145, 2.177], [9.321, 1.493, 9.07], [8.814, 8.511, 5.452], [10.26, 7.762, 3.068], [6.964, 5.997, 7.493], [7.137, 6.361, 4.385], [8.595, 7.277, 10.084], [8.397, 6.54, 1.948], [1.135, 5.207, 9.026], [5.6, 3.135, 7.091], [9.47, 2.71, 3.984], [0.405, 2.25, 5.821], [0.096, 9.742, 6.587], [0.396, 9.593, 0.663], [9.553, 4.202, 10.512], [9.647, 6.803, 7.235], [8.197, 9.619, 1.172], [5.557, 8.709, 1.48], [10.146, 0.074, 3.95], [2.61, 3.756, 4.508], [9.178, 3.961, 7.503], [0.579, 7.013, 0.453], [1.651, 8.016, 5.866], [1.927, 9.79, 3.7], [3.372, 9.61, 6.936], [6.761, 0.688, 8.41], [5.5, 0.231, 5.873], [2.506, 2.942, 7.479], [9.924, 5.384, 4.771], [6.471, 8.61, 7.13], [4.725, 5.473, 5.259], [4.538, 0.392, 3.274], [2.225, 5.453, 6.363], [7.297, 3.358, 9.443], [2.911, 1.22, 5.386], [2.762, 5.236, 0.96], [4.323, 1.102, 8.788], [1.351, 2.204, 3.116], [1.565, 0.541, 8.096], [2.905, 9.71, 9.933], [0.095, 4.821, 2.429], [6.304, 6.022, 10.017], [2.469, 1.034, 1.22], [9.939, 1.508, 1.465], [3.157, 7.884, 0.779], [4.619, 8.207, 4.917], [6.914, 9.104, 3.534], [2.473, 6.638, 3.35], [8.66, 9.402, 8.386], [8.38, 1.104, 6.243], [4.943, 3.443, 10.167], [4.356, 3.339, 2.18], [3.966, 4.953, 8.172], [5.41, 8.744, 9.38], [4.987, 2.933, 4.587], [7.151, 1.387, 3.56]]}}, "structure_relaxed_by_dft": {"cubic_cell_side_angstrom": 10.554, "positions_angstrom": {"Al": [[9.698, 1.377, 5.022], [3.637, 3.816, 0.621], [8.44, 0.572, 7.882], [2.391, 4.14, 8.601], [4.402, 9.102, 0.249], [1.684, 9.26, 7.486], [3.417, 6.563, 1.953], [9.386, 8.567, 7.104], [1.763, 1.485, 6.697], [1.674, 8.351, 10.41], [8.935, 3.334, 9.022], [9.632, 6.056, 3.138]], "Hf": [[6.409, 10.429, 2.066], [9.425, 8.071, 1.05], [0.832, 0.44, 2.261], [0.738, 3.834, 4.355], [5.704, 4.6, 8.416], [8.403, 5.291, 6.199], [6.957, 7.497, 8.87], [5.146, 10.025, 7.739], [0.719, 4.991, 0.401], [6.755, 8.165, 5.202], [3.065, 6.576, 5.137], [3.721, 3.625, 6.007], [8.384, 2.535, 2.312], [5.97, 1.781, 9.895], [3.395, 2.053, 3.168], [3.767, 9.971, 4.816], [2.638, 1.067, 9.749], [6.558, 1.953, 5.48], [0.28, 8.805, 4.617], [5.88, 4.624, 3.69]], "Mg": [[0.823, 6.407, 7.485], [7.729, 5.285, 0.465], [6.533, 7.346, 2.456], [9.111, 0.436, 0.062]], "O": [[7.34, 1.471, 0.823], [2.204, 3.205, 10.192], [5.063, 0.334, 0.5], [1.311, 8.042, 8.667], [7.275, 3.87, 5.129], [5.027, 6.065, 2.509], [7.25, 4.16, 2.167], [9.288, 1.601, 9.017], [8.792, 8.486, 5.421], [10.228, 7.736, 3.033], [6.822, 5.984, 7.382], [7.034, 6.349, 4.417], [8.463, 7.2, 10.091], [8.344, 6.52, 1.981], [1.051, 5.146, 8.942], [5.511, 3.034, 6.983], [9.468, 2.779, 3.977], [0.463, 2.222, 5.828], [0.17, 9.666, 6.551], [0.433, 9.541, 0.688], [9.417, 4.2, 10.509], [9.447, 6.83, 7.29], [8.228, 9.634, 1.197], [5.639, 8.649, 1.401], [10.104, 0.041, 3.944], [2.76, 3.79, 4.156], [9.117, 4.012, 7.431], [0.571, 6.948, 0.47], [1.609, 7.78, 5.968], [1.959, 9.74, 3.798], [3.335, 9.601, 6.892], [6.745, 0.721, 8.353], [5.557, 0.138, 5.807], [2.509, 2.801, 7.535], [9.86, 5.435, 4.767], [6.572, 8.63, 7.153], [4.643, 5.293, 5.298], [4.57, 0.329, 3.229], [1.853, 5.059, 6.006], [7.182, 3.418, 9.302], [3.029, 1.348, 5.412], [2.743, 5.244, 0.983], [4.314, 1.075, 8.739], [1.337, 2.116, 3.249], [1.528, 0.47, 8.14], [2.881, 9.688, 9.935], [0.14, 4.777, 2.446], [6.135, 5.955, 9.894], [2.512, 1.091, 1.304], [9.953, 1.535, 1.422], [3.155, 7.883, 0.84], [4.549, 8.091, 4.985], [6.843, 9.072, 3.53], [2.41, 6.703, 3.373], [8.732, 9.478, 8.438], [8.387, 1.114, 6.189], [4.763, 3.434, 9.922], [4.445, 3.258, 2.022], [3.786, 4.978, 7.912], [5.326, 8.685, 9.294], [5.017, 2.815, 4.442], [7.221, 1.385, 3.502]]}}, "run_times": ["melt and quench on the learned potential PET-MAD-S 1.6 (with VASP's single points, to correct its pressure), 6 runs (98 to 103 atoms): 6,117 to 13,050 s each on 4 vCPUs (AMD EPYC).", "r²SCAN+rVV10 relaxation in VASP, 6 runs (98 to 103 atoms): 318 to 733 s each on 16 vCPUs (AMD EPYC).", "r²SCAN response to a field in VASP, 4 runs (98 to 103 atoms): 1,250 to 2,098 s each on 16 vCPUs (AMD EPYC).", "r²SCAN+rVV10 force constants in VASP, 4 runs (98 to 103 atoms): 511 to 719 s each on 16 vCPUs (AMD EPYC).", "r²SCAN+rVV10 elastic constants in VASP, 6 runs (98 to 103 atoms): 839 to 1,259 s each on 16 vCPUs (AMD EPYC, Intel Xeon).", "HSE06 levels in VASP, 4 runs (98 to 103 atoms): 166 to 211 s each on 16 vCPUs (AMD EPYC, Intel Xeon).", "r²SCAN optical spectrum in VASP, 4 runs (98 to 103 atoms): 651 to 1,187 s each on 16 vCPUs (AMD EPYC, Intel Xeon)."]}